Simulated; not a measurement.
{"formula": "NaAuIn2", "space_group": "Cmcm", "property": "plasma frequency and Fermi velocity", "method": {"name": "r²SCAN", "program": "The DFT code and BoltzTraP2 26.3.1", "known_error": "In our tests on 28 metals, its plasma frequencies missed the measured ones by 13% in the median and were mostly too high, most of all in the magnets Fe and FeSn, at 1.7 and 2.6 times the measured."}, "notes": ["BoltzTraP2 interpolated the bands from 1400 irreducible k-points. The sums over the Fermi surface are at 300 K, without spin–orbit coupling. The plasma frequency is Drude's, unscreened. All electrons are taken to have one mean free path λ, which isn't calculated. Correlations that make electrons heavier are left out."], "values": {"plasma_frequency_eV": 4.9, "rms_fermi_velocity_1e5_m_per_s": 8.14, "resistivity_times_mean_free_path_1e-16_ohm_m2": 18.0, "lowest_plasma_frequency_eV": 3.73, "highest_plasma_frequency_eV": 5.42, "resistivity_times_mean_free_path_along_best_axis_1e-16_ohm_m2": 15.2, "resistivity_times_mean_free_path_along_worst_axis_1e-16_ohm_m2": 26.7}, "structure": {"cell": {"a": 4.487, "b": 10.437, "c": 7.905}, "sites": [["Na", "4c", 0, 0.0692, 0.25], ["Au", "4c", 0, 0.7837, 0.25], ["In", "8f", 0, 0.3605, 0.0522]], "relaxed_in": "r²SCAN", "starting_structure": "a calculated one from the Materials Project"}, "ground_state": {"method": "r²SCAN", "program": "dft", "energy_above_hull_meV_per_atom": 0, "magnetic_order": "none"}, "notes_on_the_results": {"notes": ["The plasma frequency is 5.42 eV along a, 5.35 along c and 3.73 along b, with a root mean square of 4.90. On their own k-mesh, these sums have 0.32 states per eV and atom at the Fermi level.", "The resistivity times λ is 15.2 × 10⁻¹⁶ Ω m² along a, 15.8 along c and 26.7 along b, with a harmonic mean of 18.0."]}, "run_times": {"this_property": ["r²SCAN single point with band energies (8 atoms, 240 k-points, bands at 90 k-points): 13 s on 4 vCPUs (AMD EPYC).", "r²SCAN single point with band energies, 6 runs (8 atoms, 240 k-points): from 9 s (bands at 228 k-points) to 31 s (bands at 1,400 k-points) on 16 vCPUs (AMD EPYC), summing to 96 s.", "BoltzTraP2, band interpolation and Boltzmann transport, 4 runs (8 atoms, 5 bands): from 9 s (90 irreducible k-points) to 15 s (1,400 irreducible k-points) on 4 vCPUs (Intel Xeon), summing to 42 s.", "Together these used 29 vCPU-minutes."]}}